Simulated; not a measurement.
{"step": "SiH3Cl* → SiH2Cl* + H*", "covered_by": "Ir*, 30 in the cell, or 19.1 a nm²", "face": "IrSi(011)", "about": "Part of a network of reactions for the thermal atomic layer deposition of IrSi on itself. The slab was cut from the crystal at rev-vdW-DF2's lattice (a = 5.556, b = 3.295, c = 6.265 Å), and is 7.4 Å thick, with its lowest 50% of atoms held and Si outermost. In rev-vdW-DF2 it had the lowest surface energy, by only 1 to 3%, of 38 endings of 9 low-index faces that aren't polar, each in its smallest cell, at chemical potentials midway between those of the film's equilibria with its two neighbouring solids. In rev-vdW-DF2's tests of this slab with Cl, CO and an adatom, a finer k-mesh than the energies' moved an energy of adsorption by up to 0.03 eV (1.6%), and more held layers by 0.07 eV (4.1%), where the percentages are of those energies' mean size.", "method": "Plane-wave PAW DFT in our DFT code. rev-vdW-DF2 made the structures and vibrations, from starts that learned potentials proposed, and r²SCAN+rVV10, optB88-vdW and RPBE are single points on those structures. optB88-vdW is close kin to rev-vdW-DF2, so their agreement shows little. RPBE has no dispersion, so it binds large fragments too weakly, to the slab and to each other. A star marks what is adsorbed. Energies are electronic, with no zero-point energy unless they say so. PET-MAD ran with D3 dispersion. The slab is Ir48Si48, with its lowest 48 atoms held, in a cell of 1.57 nm² by 27.5 Å, with a dipole correction. Its k-mesh is 2×2 shifted for structures and 2×2 shifted for energies, which are extrapolated from a Gaussian smearing of 0.2 eV. Each energy had a search for lower electronic states. rev-vdW-DF2's also tested for a magnet, and the other methods have spin only where it found one. In a bond or a structure the slab's atoms are marked (s) and the layer's (l), and z is from the slab's highest atom under the layer alone. Atoms count as bonded within 1.22 times the sum of their covalent radii plus 0.1 Å, and hollows of different stacking aren't told apart. Wavenumbers are with the slab held still, so by the reduced mass the stretch of a bond to one of its atoms is too low, by up to about half where that atom is much the lighter. The layer is held still too, so the stretch of a heavy atom's bond to one of its light atoms can be several times too low. The layer serves as the surface. Its atoms stay near their places in the lowest arrangement found in which all touch the slab, and none of the slab's moves by over about 1.8 Å. Each energy is taken against that layer alone. Whatever the equation names is added to the whole layer. Whether such a layer would form, or last at a process's temperature, isn't tested here. Each reactant and product is at its lowest found, in a cell of its own with the whole layer. But SiH3Cl* was sought by landing the free molecule, so a lower form may lie behind a barrier. A path may pass through such a form, and the values still count from the given one.", "the_layer_alone_in_rev-vdW-DF2": {"copies_by_their_bonds": {"Ir to 1 Si": 10, "Ir to 1 Ir and 2 Si": 6, "no bond to the slab": 4, "Ir to 1 Ir": 2, "Ir to 1 Ir and 1 Si": 2, "Ir to 2 Ir and 1 Si": 2, "Ir to 4 Ir and 2 Si": 2, "Ir to 4 Ir and 3 Si": 2}, "contacts_of_bonding_length_between_copies": {"Ir–Ir": 92}}, "search": "The learned potential PET-MAD began 18 scans and 40 guesses with the bonds half made, and refined the lowest. DFT tried 3 of its lowest paths, and a lower one may exist. Moves between sites are taken to be faster than the step.", "known_errors": ["Against 15 barriers of small molecules on Ru, Rh, Ir and NiAl, derived from measurements (three are those of functionals that match molecular beams, one of them RPBE), the mean absolute error was 0.41 eV (46% of the mean size) in rev-vdW-DF2, 0.50 (55%) in r²SCAN+rVV10, 0.35 (39%) in optB88-vdW and 0.16 (18%) in RPBE. On average rev-vdW-DF2 put the 7 from the gas 0.56 eV (77%) too low, the 5 splittings on the surface 0.29 eV (31%) too low and the 3 recombinations 0.28 eV (22%) too high. In rev-vdW-DF2, 29 differences between them of over 0.2 eV (0.87 on average) were 58% off, and 86% had the right sign. So rev-vdW-DF2 missed our pass mark (0.2 eV and 25%, with differences under 50% off and 85% right in sign). RPBE met it. Trends between faces are barely tested. No measured case had a halogen, a precursor or a large ligand, or was on Mo or a silicide.", "That check is of clean faces. Among spectators only two values were checked, water's binding among O on Ru and CO's barrier to burning among O on Rh (with 0.44 of a layer, against the measured 0.5), and the mean absolute error was 0.18 eV (20% of the mean size) in rev-vdW-DF2, 0.33 (37%) in r²SCAN+rVV10, 0.18 (21%) in optB88-vdW and 0.27 (30%) in RPBE. These are too few for a pass.", "A lower arrangement may exist. A fragment that is no step's reactant has seldom had such a start.", "Of 161 random states and tops on covered faces, a search twice as long from another seed found one lower by over 0.1 eV for 29 (18%), by 1.12 eV at most, and only a higher one for 25. It found one for 1 of the 2 that had none.", "In 14 random cases with no spin in the narrower cells, VASP's r²SCAN+rVV10 gave the saddles' heights over their two ends within 0.008 eV of this program's on average (1.0% of their mean size), and 0.04 eV at worst."], "outcome": "The top is a saddle that was converged on DFT's forces, with a negative curvature along its mode. DFT relaxations from its two sides gave the structures before and after it. Those could stop at 0.05 eV/Å, so either may be a shelf and no true minimum. The saddle's mode hardly changes the reacting Si–H distance, so it's mainly another motion, such as a turn, a slide or an approach to the slab.", "top_above_the_reactants_eV": {"covered": {"rev-vdW-DF2": 0.15, "r²SCAN+rVV10": 0.13, "optB88-vdW": 0.14, "RPBE": 0.2, "range": "0.07 eV, 45% of their mean size (0.02 eV without RPBE)"}}, "top_above_the_free_molecule_eV": {"covered": {"rev-vdW-DF2": -0.5, "r²SCAN+rVV10": -0.63, "optB88-vdW": -0.52, "RPBE": 0.23, "range": "0.86 eV, 183% of their mean size (0.13 eV without RPBE)", "signs": "differ, but only by RPBE's"}, "clean": {"rev-vdW-DF2": -0.4, "r²SCAN+rVV10": -0.49, "optB88-vdW": -0.38, "RPBE": 0.28}}, "top_above_the_products_eV": {"covered": {"rev-vdW-DF2": 2.03, "r²SCAN+rVV10": 2.14, "optB88-vdW": 2.08, "RPBE": 1.9, "range": "0.24 eV, 12% of their mean size (0.11 eV without RPBE)"}, "clean": {"rev-vdW-DF2": 1.63, "r²SCAN+rVV10": 1.95, "optB88-vdW": 1.44, "RPBE": 1.48}}, "reaction_energy_eV": {"covered": {"rev-vdW-DF2": -1.88, "r²SCAN+rVV10": -2.01, "optB88-vdW": -1.94, "RPBE": -1.7, "range": "0.31 eV, 16% of their mean size (0.13 eV without RPBE)", "signs": "agree"}}, "rise_of_the_top_from_the_clean_face_eV": {"rev-vdW-DF2": -0.1, "r²SCAN+rVV10": -0.14, "optB88-vdW": -0.14, "RPBE": -0.06, "range": "0.08 eV, 73% of their mean size (0.04 eV without RPBE)", "signs": "agree"}, "rates": {"about": "By transition-state theory, at kT/h over the highest in free energy of the top and the two sides, with no tunnelling, diffusion or count of equivalent paths. Where two fragments meet, a constant is per site, and is to be multiplied by both coverages. The adsorbate's atoms vibrate harmonically on a rigid slab, with imaginary modes and those under 50 cm⁻¹ raised to that, which understates the entropy of what is loosely bound. They leave out the layer's own vibrations and the entropy of its arrangements.", "°C": [200, 300, 400], "forward": {"rev-vdW-DF2_zero_point_change_to_the_top_eV": -0.03, "rev-vdW-DF2_prefactor_over_the_top_at_300_°C_per_s": "9.4e+11", "log10_rate_constant_per_s": {"rev-vdW-DF2": [10.6, 10.8, 11.0], "r²SCAN+rVV10": [10.9, 11.1, 11.2], "optB88-vdW": [10.7, 10.9, 11.1], "RPBE": [10.1, 10.4, 10.7], "range": [0.8, 0.7, 0.5], "range_without_RPBE": [0.3, 0.3, 0.2]}}, "backward": {"rev-vdW-DF2_zero_point_change_to_the_top_eV": 0.0, "rev-vdW-DF2_prefactor_over_the_top_at_300_°C_per_s": "3.8e+12", "log10_rate_constant_per_s": {"rev-vdW-DF2": [-9.1, -5.3, -2.6], "r²SCAN+rVV10": [-10.2, -6.3, -3.5], "optB88-vdW": [-9.6, -5.7, -3.0], "RPBE": [-7.7, -4.1, -1.6], "range": [2.5, 2.2, 1.9], "range_without_RPBE": [1.1, 1.0, 0.9]}}, "from_the_gas": {"about": "Of an ideal gas that is trapped at every collision, and then either leaves or takes this step, on 15 sites a nm².", "collisions_per_site_and_s_at_10_Pa": [9900.0, 9000.0, 8300.0], "log10_chance_per_collision": {"rev-vdW-DF2": [0.0, -0.1, -0.2], "r²SCAN+rVV10": [0.0, 0.0, 0.0], "optB88-vdW": [0.0, 0.0, -0.1], "RPBE": [-6.1, -5.5, -5.1], "range": [6.1, 5.5, 5.1], "range_without_RPBE": [0.0, 0.1, 0.2]}}}, "in_rev-vdW-DF2": {"apart": {"SiH3Cl*": "Cl to 1 Ir", "H*": "H to 1 Ir", "SiH2Cl*": "Si to 1 Ir; Cl to 1 Ir"}, "along_the_path": {"before": {"eV_against_the_top_on_the_structures_mesh": -0.06, "parting_Si1–H3_Å": 1.49, "bonded": "Cl to 1 Ir"}, "top": {"eV_against_the_top_on_the_structures_mesh": 0.0, "parting_Si1–H3_Å": 1.52, "bonded": "Cl to 1 Ir"}, "after": {"eV_against_the_top_on_the_structures_mesh": -1.66, "parting_Si1–H3_Å": 2.9, "bonded": "Si to 2 Ir; H to 2 Ir; Cl to 1 Ir"}}, "at_the_top": {"bonds_to_the_slab_Å": {"Cl5–Ir(l)": [2.59]}, "own_bonds_Å": {"Si1–H2": 1.48, "Si1–H3": 1.52, "Si1–H4": 1.49, "Si1–Cl5": 2.12}, "bader_charge_e": 0.11, "bader_charges_e": {"Si1": 2.62, "H2": -0.62, "H3": -0.59, "H4": -0.63, "Cl5": -0.66}, "work_function_eV": {"the_layer_alone": 5.57, "with_it": 5.0}, "wavenumbers_cm-1": "53i 47 74 85 127 249 459 567 598 814 823 886 1875 2158 2208", "structure_Å": "Si1 0.00 0.00 5.37; H2 -0.97 1.11 5.21; H3 1.13 0.08 4.35; H4 0.52 -0.14 6.76; Cl5 -1.04 -1.82 5.05; Ir(l) -1.26 -1.54 2.49"}}, "notes": ["SiH3Cl* is taken as it lands from the gas, with no full bond from its Si to the slab. A form with one may be much lower, and may be the one in which it lands on another face."], "doubts": ["Some of these results are doubtful; see the notes after them."], "notes_on_the_results": {"doubts": ["On PET-MAD 36 of 40 starts of SiH3Cl* broke up, so it may split as it lands. Its state is only the lowest that stayed whole.", "In rev-vdW-DF2 2 of 5 starts of SiH2Cl* didn't stay as they were. The lowest of those became SiHCl* + H*, 0.50 eV below the given state, which may be short-lived."]}, "run_times": ["a search for a fragment's layers with the learned potential PET-MAD (132 atoms): 4,849 s on 16 vCPUs (AMD EPYC).", "anneals by molecular dynamics, and relaxations with a learned potential, and not DFT (126 atoms): 136 s on one shared H100.", "relaxations with a learned potential, and not DFT (126 atoms): 2 s on one shared H100.", "rev-vdW-DF2 relaxation of a slab in our DFT code, 4 runs (126 atoms): 438 to 928 s each on 16 vCPUs (AMD EPYC, Intel Xeon).", "rev-vdW-DF2 single point on a slab in our DFT code, with a search for lower electronic states, 4 runs (126 to 131 atoms): 56 to 1,202 s each on 16 vCPUs (AMD EPYC, Intel Xeon).", "a search for a fragment's poses with the learned potential PET-MAD (131 atoms): 418 s on 16 vCPUs (AMD EPYC).", "a search for a step's saddles with the learned potential PET-MAD (131 atoms): 1,575 s on 16 vCPUs (AMD EPYC).", "rev-vdW-DF2 search for a saddle and its ends in our DFT code, with the learned potential PET-MAD choosing the steps (131 atoms): 1,784 s on 16 vCPUs (AMD EPYC).", "r²SCAN+rVV10 single point on a slab in our DFT code, with a search for lower electronic states, 2 runs (126 to 131 atoms): 240 to 316 s each on 16 vCPUs (AMD EPYC, Intel Xeon).", "optB88-vdW single point on a slab in our DFT code, with a search for lower electronic states, 2 runs (126 to 131 atoms): 52 to 229 s each on 16 vCPUs (AMD EPYC, Intel Xeon).", "RPBE single point on a slab in our DFT code, with a search for lower electronic states, 2 runs (126 to 131 atoms): 46 to 150 s each on 16 vCPUs (AMD EPYC, Intel Xeon).", "rev-vdW-DF2 force constants of an adsorbate by finite differences in our DFT code (131 atoms): 1,052 s on 16 vCPUs (AMD EPYC)."]}